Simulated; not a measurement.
{"formula": "Ba4Sb6O19", "space_group": "I23", "property": "refractive index and optical absorption", "method": {"name": "r²SCAN by independent particles, moved to HSE06's gap, without excitons, local fields, phonons or spin–orbit coupling", "program": "dft", "known_error": "In our tests on 54 crystals with direct gaps over 1.2 eV, it missed the refractive index measured below the gap by 3% on average, while Abbe numbers were about a quarter too high, and absorption near the edge was often only half the measured."}, "notes": ["If p, d or f levels of Sb form a band edge, spin–orbit coupling mixes them, which can brighten a weak or forbidden transition, though not one that parity forbids.", "The onsets share the error of HSE06's gap. In our tests on 31 oxides and halides of Zn, Cd, Ga, In, Ge, Sn or Sb, HSE06's gap was nearly always narrower than the measured one, by 0.55 eV on average.", "The remaining notes are on the crystal's structure and ground state.", "The gap in r²SCAN is typically 20 to 30% too narrow, by our tests."], "values": {"refractive_index_at_long_wavelengths": 1.86, "electronic_permittivity": 3.47, "refractive_index_at_589_nm": 1.89, "abbe_number": 37, "onset_of_direct_absorption_at_1_per_μm_eV": 4.31, "onset_above_band_gap_eV": 1.53, "onset_of_direct_absorption_at_10_per_μm_eV": 5.13, "direct_absorption_at_589_nm_per_μm": 0, "efficiency_of_an_ideal_solar_cell_0.5_μm_thick_by_direct_absorption_percent": 0.5}, "structure": {"cell": {"a": 9.558}, "sites": [["Ba", "8c", 0.1518, 0.1518, 0.1518], ["Sb", "12e", 0.1596, 0.5, 0], ["O", "2a", 0, 0, 0], ["O", "12d", 0.363, 0, 0], ["O", "24f", 0.0179, 0.2907, 0.6575]], "relaxed_in": "r²SCAN", "starting_structure": "a calculated one from the Alexandria database"}, "ground_state": {"method": "r²SCAN", "program": "dft", "energy_above_hull_meV_per_atom": 0, "magnetic_order": "none"}, "notes_on_the_results": {"notes": ["Every transition is moved up by 0.91 eV, which makes the least direct gap 2.78 eV, as in HSE06. That is also its band gap.", "The transition across r²SCAN's least direct gap, at Γ, is weak: its Kane energy 2|p|²/m is 0.02 eV, as a mean over polarisations. That is summed over the 3 transitions within about 0.03 eV of the lowest. The first transition at that point whose mean Kane energy is 1 eV or more lies 1.44 eV higher.", "Direct absorption that is under 1 per μm, but can still matter in a thick piece, begins at the least direct gap of 2.78 eV.", "Up to 10 eV, the mean ε₂, smoothed, has a peak of 2.3 at 7.2 eV.", "Sunlight (AM1.5G) offers 3.3 mA/cm² above the band gap of 2.78 eV, of which a film 500 nm thick on a mirror, with no reflection at its front, absorbs 0.2. With only the radiative loss of a perfect absorber with that gap, a film's efficiency would be 0.5%."]}, "run_times": {"this_property": ["HSE06 single point (29 atoms, 3×3×3 k-mesh): 55 s on 16 vCPUs (Intel Xeon).", "r²SCAN single point with independent-particle optics, 2 runs (29 atoms, 32 k-points): 38 s (1 k-point for the optics, 63 empty bands) and 19 min (111 empty bands) on 4 vCPUs (Intel Xeon).", "Together these used 93 vCPU-minutes."]}}